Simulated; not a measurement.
{"formula": "Rb3As", "space_group": "P6_3/mmc", "property": "Bader charges", "method": {"name": "r²SCAN+rVV10, with Bader's analysis of the density", "program": "our DFT code", "known_error": "In our tests on over 100 crystals, our DFT code's and VASP's mean charges of an element differed by 0.01 e in the median, and by about 0.3 e at most, in perchlorates, where our DFT code's match a calculation with all the electrons."}, "notes": ["A Bader charge is not an oxidation state: in a salt it's usually smaller, and in an alloy it also counts how the atoms share the space.", "Our own script averages the atoms' charges, and gives any maximum of the density on a bond between two like atoms of a non-metal or metalloid to those atoms."], "caution": "The crystal's structure or ground state is in some doubt; see the notes after the results.", "values": {"mean_charges_e": {"Rb": 0.66, "As": -1.99}, "mean_basin_volumes_Å3": {"Rb": 34.5, "As": 62.9}}, "structure": {"cell": {"a": 6.023, "c": 10.624}, "sites": [["Rb", "2b", 0, 0, 0.25], ["Rb", "4f", "1/3", "2/3", 0.5818], ["As", "2c", "1/3", "2/3", 0.25]], "relaxed_in": "r²SCAN+rVV10", "starting_structure": "a calculated one from the Materials Project"}, "ground_state": {"method": "r²SCAN+rVV10", "program": "our DFT code", "energy_above_hull_meV_per_atom": 0, "magnetic_order": "none"}, "notes_on_the_results": {"notes": ["The remaining notes are on the crystal's structure and ground state.", "In r²SCAN+rVV10, a gap as narrow as this crystal's is often half the real one, or less."]}, "run_times": {"this_property": ["Our DFT code, r²SCAN+rVV10 single point with Bader charges (8 atoms, 144 k-points): 13 s on 4 vCPUs (AMD EPYC)."]}}